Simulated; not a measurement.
{"formula": "Sr3BCNCl2", "space_group": "Pnma", "property": "dielectric response", "method": {"name": "r²SCAN perturbation theory, at 0 K", "program": "dft", "known_error": "In our tests against measurements, in r²SCAN, electronic permittivities of main-group and closed-shell compounds were typically 4% too high (65 crystals), and static ones under 20 were 4% off (85, mostly measured at room temperature)."}, "notes": ["The indices and the reflectance, at normal incidence, hold well below the gap and above the vibrations, and the polarisability is by Clausius and Mossotti's relation. A single permittivity is a mean over directions, and the single index and the reflectance follow from the mean electronic permittivity. The principal indices are listed lowest first, and the birefringence is their spread.", "Tensors have x along a and y in the plane of a and b, and a Born tensor is that of the atom at its site's listed position, with a row for each direction of the field. An element's sites are numbered in the structure's order.", "The listed frequencies are harmonic, at Γ and transverse, with each degenerate set given once. Stability away from Γ wasn't calculated.", "The remaining notes are on the crystal's structure and ground state.", "The gap in r²SCAN is typically 20 to 30% too narrow, by our tests."], "caution": "Some of these results are doubtful; see the notes after them.", "structure": {"cell": {"a": 14.617, "b": 4.073, "c": 11.674}, "sites": [["Sr", "4c", 0.1111, 0.25, 0.1325], ["Sr", "4c", 0.3241, 0.25, 0.3016], ["Sr", "4c", 0.3573, 0.25, 0.9381], ["B", "4c", 0.2557, 0.25, 0.6089], ["C", "4c", 0.2849, 0.25, 0.7265], ["N", "4c", 0.2426, 0.25, 0.4935], ["Cl", "4c", -0.0028, 0.25, 0.3603], ["Cl", "4c", 0.0435, 0.25, 0.8915]], "relaxed_in": "r²SCAN", "starting_structure": "a calculated one from the Materials Project"}, "values": {"static_permittivity": 9.74, "electronic_permittivity": 3.92, "ionic_permittivity": 5.81, "refractive_index": 1.98, "principal_refractive_indices": [1.893, 1.946, 2.099], "birefringence": 0.206, "reflectance_below_the_gap": 0.108, "electronic_polarisability_Å3_per_formula_unit": 20.5, "static_permittivity_tensor": [[8.18, 0, 0], [0, 9.26, 0], [0, 0, 11.8]], "electronic_permittivity_tensor": [[3.58, 0, 0], [0, 3.79, 0], [0, 0, 4.4]], "born_charges_e": [{"site": "Sr1", "mean": 2.18, "tensor": [[2.28, 0, 0.18], [0, 2.51, 0], [0.23, 0, 1.75]]}, {"site": "Sr2", "mean": 2.34, "tensor": [[2.12, 0, 0.17], [0, 2.36, 0], [0.01, 0, 2.53]]}, {"site": "Sr3", "mean": 2.54, "tensor": [[2.31, 0, 0.07], [0, 2.39, 0], [-0.11, 0, 2.93]]}, {"site": "B", "mean": 0.55, "tensor": [[-0.56, 0, 0.63], [0, -0.88, 0], [0.71, 0, 3.08]]}, {"site": "C", "mean": -2.51, "tensor": [[-1.73, 0, -0.06], [0, -2.38, 0], [-0.26, 0, -3.43]]}, {"site": "N", "mean": -2.43, "tensor": [[-1.29, 0, -0.51], [0, -1.6, 0], [-0.28, 0, -4.38]]}, {"site": "Cl1", "mean": -1.34, "tensor": [[-1.63, 0, 0.08], [0, -1.01, 0], [0.03, 0, -1.39]]}, {"site": "Cl2", "mean": -1.33, "tensor": [[-1.49, 0, -0.05], [0, -1.39, 0], [-0.02, 0, -1.09]]}], "infrared_active_frequencies_cm-1": [46, 66, 85, 90, 93, 94, 108, 117, 118, 123, 133, 135, 138, 146, 155, 158, 158, 166, 176, 178, 199, 217, 235, 239, 261, 268, 277, 283, 334, 357, 596, 598, 612, 1010, 1011, 1534, 1591], "permittivity_that_each_adds": [0.05, 0.0, 0.05, 0.07, 0.0, 0.06, 0.04, 0.37, 0.03, 0.37, 0.33, 0.0, 0.17, 0.09, 0.03, 0.28, 0.01, 0.53, 0.35, 0.02, 0.03, 1.13, 0.0, 0.31, 0.03, 0.24, 0.05, 0.79, 0.25, 0.01, 0.01, 0.0, 0.0, 0.0, 0.0, 0.11, 0.0], "other_optical_frequencies_cm-1": [14, 33, 47, 48, 51, 59, 75, 83, 87, 90, 92, 92, 98, 102, 108, 110, 121, 122, 124, 132, 137, 141, 146, 151, 153, 154, 158, 159, 172, 176, 176, 181, 195, 202, 210, 220, 239, 240, 240, 261, 278, 283, 285, 285, 287, 340, 380, 596, 599, 612, 612, 612, 1011, 1011, 1533, 1586], "highest_polar_longitudinal_frequency_cm-1": 1593}, "ground_state": {"method": "r²SCAN", "program": "dft", "energy_above_hull_meV_per_atom": 0, "magnetic_order": "none"}, "notes_on_the_results": {"notes": ["Of the 5.81 that the ions add to the mean permittivity, 1.13 comes from the vibration at 217 cm⁻¹ (kinetic energy 36% N, 23% C, 21% B and 20% Sr), 0.79 from that at 283 cm⁻¹ (78% C and 14% B) and 0.53 from that at 166 cm⁻¹ (56% Sr and 43% Cl). The lowest vibration that adds 0.1 or more is at 117 cm⁻¹ (63% Cl and 35% Sr), and adds 0.37. The polar vibrations' mean frequency, weighted by what each adds and taken over inverse squares, is 171 cm⁻¹. That leaves out those under 90 cm⁻¹, which together add only 0.10.", "The lowest optical vibration's kinetic energy is 76% Sr and 12% Cl, and the highest one's 68% B, 19% N and 13% C.", "The lowest frequency is too near zero to tell whether the crystal would distort, since for such a vibration a real one under 20 cm⁻¹ can't be told from an imaginary one.", "The structure's symmetry forbids piezoelectricity."]}, "run_times": {"this_property": ["r²SCAN DFPT Γ-point phonons, permittivity and Born charges with their ground state (32 atoms, 24 k-points, further k-points of its own for the field's response): 5.0 min on 16 vCPUs (Intel Xeon)."]}}